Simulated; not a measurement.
{"defect": "a vacancy of O", "place": "3.9 Å from the electrode's outer plane at interface 2, in the amorphous SiO₂", "stack": "amorphous SiO₂ between TaN(001) electrodes with 4.0 more O per nm²", "series": ["A vacancy of O, in a stack of amorphous SiO₂ between TaN(001) electrodes with 4.0 more O per nm², by its depth"], "model": "The clean cell has 281 atoms and an area of 126 Å², with sides of 11.2 and 11.2 Å. It repeats the electrode and the oxide with no vacuum, so it's a shorted capacitor with two interfaces, whose outer planes of metal are 19.9 Å apart. The electrode is 5 atomic planes of stoichiometric rock-salt TaN(001). It has r²SCAN's lattice. The oxide has 5 O atoms beyond its formula for each interface. The learned potential PET-MAD melted the oxide and cooled it over 19 ps to its bulk's density, with springs that kept the electrode whole, the silica fully bonded and the layers from mixing. r²SCAN took the lowest of 3 such stacks, tried 28 local disturbances on it (none of the last round lowered it by over 0.06 eV), and relaxed its atoms and period. It is one model, and a real interface has many structures. A barrier comes from a straight line through the oxide's inner potentials, extended towards the metal, though in a glass they can bend. ", "method": "Plane-wave PAW DFT, with waves that fade out about a cutoff of 510 eV and end at 561, a shifted 2×2×1 k-mesh and 0.2 eV of Gaussian smearing, extrapolated to none. The meta-GGA r²SCAN and the screened hybrid HSE06 each relaxed all the atoms, and the meta-GGA LAK is a single point on r²SCAN's structures. Each functional's last run had a search for lower electronic states, and a free spin unless a note says otherwise. A hybrid gives the oxide the widest gap of these, and is the least suited to the metal. The learned potential PET-MAD relaxed 15 starts at this site. r²SCAN relaxed 4 of the resulting forms and the unrelaxed site, and then the lowest with its ions moved as for a higher and a lower charge. HSE06 began from r²SCAN's lowest, from any near rival of another charge, from the unrelaxed site, and with those moves if a level lay near the Fermi level. Before r²SCAN's lowest form was chosen, another learned potential relaxed 64 distortions of the best so far, which gave no new form to try. The lattice is the clean stack's. Every formation energy includes r²SCAN's step to a 4×4×1 mesh, which is +0.00 eV. The oxide's band edges are its bulk's in the same functional, lined up by the potential at its inner atoms. A glass's lie in the tails of its bands. The cell is neutral, so any charge on the defect comes from the electrodes, whose Fermi level sets it. Every value is for this cell's 8.0 × 10¹³ defects per cm², with no correction to a lone defect. Inside the oxide that density favours smaller charges, lowers a positive defect's levels and raises a negative one's. No value has vibrations or temperature.", "known_errors": "Against 10 measured barriers for electrons, in stacks with stoichiometric interfaces, HSE06 was 1.34 eV off on average (42% of their size), mostly too low. That failed our check, as it did no better between like cases than predicting no change. Against 8 measured barriers for electrons, in stacks with oxidised interfaces, HSE06 was 0.80 eV off on average (25% of their size), mostly too low. That failed our check, as it did no better between like cases than predicting no change. A defect's shift of the barrier had the measured sign in 9 of 9 cases in HSE06, as a median over sites, though 7 of those medians were under 0.1 eV. No formation energy or size of a shift was checked. Where this model's barriers differ from a real gate's, a defect inside the oxide can take another charge there, and its energy differs by about its charge times that. In r²SCAN, doubling the cell's area (at one k-point) lowered the formation energies of charged defects inside the oxide by 0.07 to 0.21 eV in HfO₂ (four cases, averaging 3.5% of their mean size) and by 0.4 to 0.5 eV in SiO₂ (three, 23%). It moved two in amorphous Al₂O₃ by −0.1 and +0.7 eV, the second of which had rebuilt the small cell's glass, and two at an interface by up to 0.06 eV. A harder search, from other random starts, agreed within 0.02 eV in 22 of 23 sampled cases, and lowered one O vacancy in a glass by 1.4 eV (23%). Both used only PET-MAD. Further starts from another learned potential lowered 5 of 50 cases by over 0.1 eV, by a median of 0.4 eV (19%) and up to 4.8, and the method says whether this case had those. No search annealed, so a lower form can still be missed, above all in a glass.", "notes": ["In HSE06, LAK and r²SCAN the program warned that some Bader basins are unstable, as they can be in a metal, so those atoms' charges are less sure.", "In the scavenging energy for a vacancy of N, the O ended 1.8 Å from that site, in a void beside it. "], "conventions": "A formation energy exchanges atoms with O₂ molecules. Edges and peaks count from the Fermi level, and the near atoms' places from the defect, with z rising through the oxide from interface 1 to 2. The barrier runs from the Fermi level to the oxide's conduction edge, and HSE06's is for its own relaxed stack. The bands' shift fades towards a far electrode because the two are shorted. The barrier's shift follows that of the bands back to the nearer interface, and a positive one raises the electrode's effective work function. A peak is one in the density of Kohn–Sham states on the oxide's atoms near the defect, between −5 and +2.8 eV, and isn't a charge transition level. An orbital of both spins that lay wholly on those atoms would count as two states. The energy of moving this site's O atom elsewhere is the vacancy's formation energy plus that of the O in its new place, in a separate cell with r²SCAN's structure, so the two don't interact. A negative scavenging energy means that the electrode's interior would take it. An O that is added at the interface often takes another's site and pushes that one along it or into the oxide, so its energy depends on this model's structure.", "the_site_in_the_clean_stack_in_r²SCAN": [{"atom": "O165", "bonds_angstrom": ["Si 1.59", "Si 1.61"], "bader_charge": -1.67}], "formation_energy_eV": {"HSE06": 4.37, "LAK": 4.47, "r²SCAN": 4.57}, "scavenging_energies_eV": {"between the electrode's inner atoms": {"HSE06": 3.67, "LAK": 2.3, "r²SCAN": 3.15}, "in a void beside a vacancy of N that the electrode already has": {"HSE06": 3.34, "LAK": 2.62, "r²SCAN": 3.05}}, "moving_its_O_to_the_nearer_interface_eV": {"HSE06": 1.06, "LAK": 0.63, "r²SCAN": 0.83}, "electron_barrier_of_the_clean_interface_eV": {"HSE06": 3.3, "LAK": 2.68, "r²SCAN": 2.95}, "shift_of_that_barrier_eV": {"HSE06": -0.15, "LAK": -0.14, "r²SCAN": -0.14}, "agreement_of_the_functionals": {"formation_energy": "the same sign in all, with a spread of 0.20 eV, or 4% of its mean size", "shift_of_the_barrier": "the same sign in all, with a spread of 0.01 eV, or 7% of its mean size"}, "relaxed_structure": {"HSE06": {"bonds_angstrom": {"Si162": {"O145": 1.62, "O264": 1.62, "O281": 1.64, "Si269": 2.31}, "Si269": {"O260": 1.63, "O227": 1.64, "O142": 1.71, "Si162": 2.31}}, "distances_across_the_vacancy_angstrom": {"Si162–Si269": {"now": 2.31, "clean": 2.89}}, "new_bonds_between_host_atoms_angstrom": {"Si162–Si269": 2.31}, "largest_move_of_a_host_atom_angstrom": {"within 5 Å": 0.61, "beyond": 0.28}, "near_atoms_angstrom": {"Si269": [-0.05, 1.39, 0.29], "Si162": [0.74, -0.64, 1.05], "O260": [-0.8, 1.15, -1.14], "O145": [1.79, -1.58, 0.24], "O281": [-0.2, -1.75, 1.81], "O264": [1.6, 0.2, 2.13], "O142": [-1.18, 1.9, 1.46], "O227": [1.09, 2.56, 0.21], "Si182": [-0.87, 0.93, -2.73], "O166": [0.36, 0.11, -3.43], "O279": [-2.92, -0.93, 1.97], "O164": [-3.43, 1.5, 0.14], "Si252": [-2.55, 2.65, 0.82], "O212": [-1.95, -0.18, -3.34], "Si210": [2.74, -2.64, 1.01], "O140": [-1.84, 3.6, -0.27], "N9": [-0.73, -0.1, 4.02]}}, "r²SCAN": {"bonds_angstrom": {"Si162": {"O145": 1.62, "O264": 1.62, "O281": 1.64, "Si269": 2.31}, "Si269": {"O260": 1.63, "O227": 1.64, "O142": 1.71, "Si162": 2.31}}, "distances_across_the_vacancy_angstrom": {"Si162–Si269": {"now": 2.31, "clean": 2.89}}, "new_bonds_between_host_atoms_angstrom": {"Si162–Si269": 2.31}, "largest_move_of_a_host_atom_angstrom": {"within 5 Å": 0.6, "beyond": 0.25}}}, "other_minima_without_the_electronic_search": {"r²SCAN": [{"eV_higher": 0.42}]}, "electrons": {"HSE06": {"oxide_edges_nearest_the_defect_in_the_clean_stack_eV": {"valence": -4.17, "conduction": 3.31}, "those_edges_as_the_layer_of_defects_shifts_them_eV": {"valence": -4.24, "conduction": 3.24}, "peaks_that_it_adds_in_that_gap": [{"eV": -3.39, "state": "filled", "states_on_the_near_atoms": 1.6, "mostly_on": ["Si162", "Si269", "O264", "O260"]}], "bader_electrons_gained_by_the_electrode": -0.04, "bader_charges": {"Si162": 2.55, "Si269": 2.48}, "their_changes_from_the_clean_stack": {"Si162": -0.78, "Si269": -0.86}, "spin_on_the_near_atoms_muB": 0.0, "shift_of_the_oxide's_bands_eV_by_distance_from_that_interface": {"4 Å": -0.07, "8 Å": -0.09, "11 Å": -0.08, "13 Å": -0.04, "16 Å": -0.01}}, "LAK": {"oxide_edges_nearest_the_defect_in_the_clean_stack_eV": {"valence": -3.54, "conduction": 2.68}, "those_edges_as_the_layer_of_defects_shifts_them_eV": {"valence": -3.6, "conduction": 2.62}, "peaks_that_it_adds_in_that_gap": [{"eV": -3.03, "state": "filled", "states_on_the_near_atoms": 1.5, "mostly_on": ["Si162", "O264", "Si269", "O260"]}], "bader_electrons_gained_by_the_electrode": -0.01, "bader_charges": {"Si162": 2.59, "Si269": 2.49}, "their_changes_from_the_clean_stack": {"Si162": -0.79, "Si269": -0.89}, "spin_on_the_near_atoms_muB": 0.0, "shift_of_the_oxide's_bands_eV_by_distance_from_that_interface": {"4 Å": -0.06, "8 Å": -0.08, "11 Å": -0.07, "13 Å": -0.04, "16 Å": -0.01}}, "r²SCAN": {"oxide_edges_nearest_the_defect_in_the_clean_stack_eV": {"valence": -3.4, "conduction": 2.96}, "those_edges_as_the_layer_of_defects_shifts_them_eV": {"valence": -3.47, "conduction": 2.9}, "peaks_that_it_adds_in_that_gap": [{"eV": -2.87, "state": "filled", "states_on_the_near_atoms": 1.5, "mostly_on": ["Si162", "Si269", "O264", "O260"]}], "bader_electrons_gained_by_the_electrode": -0.02, "bader_charges": {"Si162": 2.55, "Si269": 2.49}, "their_changes_from_the_clean_stack": {"Si162": -0.8, "Si269": -0.86}, "spin_on_the_near_atoms_muB": 0.0, "shift_of_the_oxide's_bands_eV_by_distance_from_that_interface": {"4 Å": -0.06, "8 Å": -0.08, "11 Å": -0.07, "13 Å": -0.04, "16 Å": -0.01}}}, "run_times": ["search of the defect's forms with the learned potential PET-MAD, 5 runs (280 to 282 atoms): 229 to 558 s each on 16 vCPUs (AMD EPYC).", "relaxation with r²SCAN, 23 runs (280 to 282 atoms): 135 to 1,531 s each on 16 vCPUs (AMD EPYC, Intel Xeon).", "single point with r²SCAN, 10 runs (280 to 282 atoms): 424 to 1,458 s each on 32 vCPUs (AMD EPYC).", "relaxation with r²SCAN, 7 runs (280 atoms): 679 to 1,620 s each on 32 vCPUs (AMD EPYC, AMD EPYC 9755, Intel Xeon).", "relaxations with a learned potential, and not DFT, 5 runs (280 to 282 atoms): 9 to 16 s each on one shared H100.", "single point with r²SCAN, 2 runs (280 atoms): 23 to 58 s each on one H100.", "single point with HSE06, 5 runs (280 to 282 atoms): 190 to 238 s each on one H200.", "relaxation with HSE06 (281 atoms): 74 s on one H200.", "relaxation with HSE06, 2 runs (280 atoms): 96 to 108 s each on one H100.", "single point with HSE06, 2 runs (280 to 281 atoms): 229 to 249 s each on one H100.", "relaxation with HSE06 (281 atoms): 2,680 s on 32 vCPUs (AMD EPYC 9755).", "single point with LAK, 5 runs (280 to 282 atoms): 858 to 1,620 s each on 32 vCPUs (AMD EPYC, Intel Xeon).", "single point with LAK (280 atoms): 69 s on one H100.", "survey of an interstitial's places with the learned potential PET-MAD, 2 runs (282 atoms): 165 to 201 s each on 16 vCPUs (AMD EPYC).", "single point with PBEsol, 5 runs (280 to 282 atoms): 390 to 1,075 s each on 32 vCPUs (AMD EPYC)."]}